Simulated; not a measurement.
{"formula": "Ca5PdO6", "space_group": "C2/m", "property": "effective masses", "method": {"name": "r²SCAN without spin–orbit coupling or phonons, as the bare bands' conductivity masses, averaged over each edge's carriers at 300 K", "program": "The DFT code and BoltzTraP2 26.3.1"}, "notes": ["A carrier's mass is the harmonic mean over directions.", "The distance to the next band is the least at one k-point, among the states within 0.1 eV of the edge.", "The moments are held in their order, which a real crystal may have lost at 300 K. Another order, even of nearly the same energy, can halve or double a heavy mass.", "Values are capped at 50 mₑ. A heavier mass is only rough, and the interpolation's noise can make it far too light.", "The remaining notes are on the crystal's structure and ground state.", "r²SCAN can choose the wrong magnetic order, or give one to a crystal that really has none."], "caution": "Some of these results are doubtful; see the notes after them.", "values": {"electron_mass_mₑ": "over 50", "electron_masses_by_direction_mₑ": {"at 14° from a": "over 50", "along b": "over 50", "at 14° from the normal to the ab plane": "over 50"}, "electron_density_of_states_mass_mₑ": 33, "effective_density_of_conduction_states_at_300_K_per_cm3": 4.8e+21, "distance_to_the_next_conduction_band_of_its_spin_eV": 0.0, "hole_mass_mₑ": "over 50", "hole_masses_by_direction_mₑ": {"at 18° from a": 42, "along b": "over 50", "at 18° from the normal to the ab plane": "over 50"}, "hole_density_of_states_mass_mₑ": 30, "effective_density_of_valence_states_at_300_K_per_cm3": 4e+21, "distance_to_the_next_valence_band_of_its_spin_eV": 0.0}, "structure": {"cell": {"a": 5.809, "b": 10.059, "c": 5.798, "beta": 109.43}, "sites": [["Ca", "2a", 0, 0, 0], ["Ca", "4g", 0, 0.3367, 0], ["Ca", "4h", 0, 0.1673, 0.5], ["Pd", "2d", 0, 0.5, 0.5], ["O", "4i", 0.2493, 0, 0.7504], ["O", "8j", 0.2489, 0.1671, 0.2481]], "relaxed_in": "r²SCAN", "starting_structure": "a calculated one from the Alexandria database"}, "ground_state": {"method": "r²SCAN", "program": "dft", "energy_above_hull_meV_per_atom": 86, "magnetic_order": "antiferromagnetic"}, "notes_on_the_results": {"notes": ["Electrons: 76 mₑ at 14° from a, 95 along b and 150 at 14° from the normal to the ab plane, with a harmonic mean of 99. Their density-of-states mass, with all bands and valleys, is 33.3 mₑ. At the edge's own wavevector, the next band of its spin lies 0.05 eV higher. Among the states within 0.1 eV of the edge, that vertical distance falls to zero.", "Holes: 41.9 mₑ at 18° from a, 54 along b and 68 at 18° from the normal to the ab plane, with a harmonic mean of 53. Their density-of-states mass, with all bands and valleys, is 29.6 mₑ. At the edge's own wavevector, the next band of its spin lies 0.01 eV lower. Among the states within 0.1 eV of the edge, that vertical distance falls to zero.", "The gap of these bands, 1.70 eV, is well under HSE06's, 3.06, so their edges may be other states than the real ones, or have other shapes.", "The magnetic cell is twice as large as the crystal's primitive cell. That folds the bands, so the next band can be the same one, brought from another wavevector.", "The interpolation failed our checks on a uniform k-mesh of 144 points, so these masses are from one of 500, with any finer points near the band edges.", "The remaining notes are on the crystal's structure and ground state.", "Without a U, the gap in r²SCAN of a compound with moments on an open d shell can be several times too narrow."], "on_the_method": {"known_error": "We have no test on magnets or on bands as narrow as its electrons' and holes', whose masses depend strongly on the functional, and whose real carriers often hop as small polarons."}}, "run_times": {"this_property": ["r²SCAN single point with band energies, 10 runs (24 atoms, 147 k-points, spin-polarised): from 19 s (bands at 2 k-points) to 1.7 min (bands at 320 k-points) on 16 vCPUs (AMD EPYC), summing to 10 min.", "BoltzTraP2, band interpolation and Boltzmann transport, 2 runs (24 atoms, 8 bands): 4 s (380 irreducible k-points) and 6 s (95 irreducible k-points) on 4 vCPUs (AMD EPYC).", "Together these used 2.8 vCPU-hours."]}}